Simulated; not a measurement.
{"formula": "Fe", "space_group": "Im-3m", "property": "relaxed structure and ground state", "method": {"name": "revPBE+D3", "program": "dft", "in_general": "The crystal is relaxed with density functional theory in a plane-wave PAW code, using revPBE+D3, with spin. That is revPBE, a GGA functional, with the D3(BJ) correction for dispersion forces. DFT starts from a learned potential's guess (PET-MAD or PET-OMat) where that lies near the starting structure, and from the starting structure too where the guess goes far. A few collinear magnetic orders are tried wherever a moment survives, and the relaxation keeps the starting symmetry unless such an order lowers it. All this is at 0 K, for perfectly ordered crystals, without zero-point energy, spin–orbit coupling or a Hubbard U."}, "values": {"volume_Å3_per_atom": 11.02, "density_g_per_cm3": 8.41, "formation_energy_eV_per_atom": 0.0, "band_gap_eV": 0.0, "magnetic_order": "ferromagnetic", "net_spin_moment_μB_per_formula_unit": 2.14, "largest_atomic_spin_moment_μB": 2.19}, "structure": {"cell": {"a": 2.804}, "sites": [["Fe", "2a", 0, 0, 0]], "relaxed_in": "revPBE+D3", "starting_structure": "a measured one from the Crystallography Open Database", "before_relaxation": {"space_group": "Im-3m", "cell": {"a": 2.865}, "sites": [["Fe", "2a", 0, 0, 0]]}}, "measured": ["Measured at 298 K: a = 2.865 Å (Zhang and Guyot, Physics and Chemistry of Minerals, 1999; COD 9006587). The relaxed volume is 6.2% smaller."], "notes_on_the_results": {"notes": ["Relaxed Fe: space group Im-3m, 1 atom in the primitive cell, 11.02 Å³ per atom, 8.41 g/cm³", "Neighbours: Fe has 14 Fe (8 at 2.43 and 6 at 2.80 Å).", "Formation energy: 0.000 eV per atom, from ferromagnetic bcc Fe (space group Im-3m).", "Magnetism: ferromagnetic, with a net moment of 2.14 μB per formula unit (μ₀M = 2.265 T). The moments within atomic spheres, whose radii are about 0.4 of each atom's shortest bond and so grow with it, are Fe 2.19 μB.", "This is the lowest state found from nine collinear starts. On the structure relaxed from parallel spins, rougher runs with fewer k-points give the states these energies in meV per Fe, by the share of Fe–Fe pairs that are opposed: parallel, 0; 1/4 at 2.43 Å and 1/3 at 2.80 Å, +86; half at 2.43 Å and all at 2.80 Å, +176; half at 2.43 Å and 1/3 at 2.80 Å, +183; all at 2.43 Å and none at 2.80 Å (1.3 μB on Fe), +450. With each relaxed and with the full k-points, the best other state lies 66 meV per Fe higher. The best other state turns over less often than the simplest orders do, as with two layers up and two down, or unevenly, as with one spin in four. The lowest of those simplest orders lies at +213 meV per Fe in the rougher runs. The list leaves out further states, from +213 up.", "Band gap (revPBE+D3): none, so it is a metal. The density of states at the Fermi level, averaged over about 0.1 eV, is 0.95 per eV per atom. Its spin polarisation is 50%, in favour of the majority spin."]}, "run_times": {"this_calculation": ["revPBE+D3 single point, 14 runs: from 1 s (1 atom, 10×10×10 k-mesh, spin-polarised) to 11 s (4 atoms, 2,000 k-points, spin-polarised, light settings) on 4 vCPUs, summing to 53 s.", "revPBE+D3 relaxation, 7 runs (spin-polarised): from 11 s (1 atom, 20×20×20 k-mesh, 5 steps) to 91 s (2 atoms, 10,192 k-points, 5 steps) on 4 vCPUs, summing to 6.2 min.", "revPBE+D3 relaxation (4 atoms, 4,840 k-points, spin-polarised, 7 steps): 98 s on 16 vCPUs (AMD EPYC).", "revPBE+D3 single point with band energies (1 atom, 27×27×27 k-mesh, bands at 572 k-points, spin-polarised): 12 s on 4 vCPUs (Intel Xeon).", "s-dftd3, D3 dispersion energies at several volumes (1 atom): 1 s on 4 vCPUs (AMD EPYC).", "Together these used 55 vCPU-minutes."]}}